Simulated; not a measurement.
{"material": "amorphous Sc₀.₉Al₀.₁O₁.₅ on Si", "family": "amorphous insulators on silicon, germanium and other cubic channels", "design": {"channel": "Si", "host": "Sc", "guest": "Al", "share": 0.1, "nitrogen": 0}, "what": "one periodic stack of amorphous Sc₀.₉Al₀.₁O₁.₅ and Si(001), with two interfaces", "formula": "Al5Sc43O88Si88", "method": "A stack is periodic, with two abrupt interfaces on Si(001), and has no native oxide, interlayer, hydrogen or fixed charge. The insulator has just enough extra anions to take the electrons of the faces' cut bonds. The insulator was melted and quenched between the faces by the learned potential PET-MAD, with every mass set to 25 u, under restraints that keep the channel whole, its back bonds free of anions, the anions apart and the film unpolarised. Then r²SCAN relaxed it for up to about eight steps at one k-point, with the channel's inner planes held, and lined up the two sides by the potentials at their atoms. The insulator's edges are medians over 6 cells of the glass alone, which PET-MAD quenched and r²SCAN relaxed. They are from PBE0 with 1/ε∞ of exact exchange, in one snapshot of PET-MAD's zero-point and 300 K vibrations. The channel's edges are HSE06's at r²SCAN's lattice, with the valence edge raised as spin–orbit coupling raises r²SCAN's. The code is our DFT code, but for the channel's lattice and spin–orbit shift and the glass's ε∞, which are VASP's.", "check_against_measurements": {"summary": "This method failed its check, against internal photoemission from one group on 12 channels and photoemission from seven groups on silicon. Between channels, a change in the insulator's conduction edge over the channel's valence edge was 0.68 eV off (root mean square), where 0.5 was allowed and predicting no change gives 0.70. A change of insulator was 0.69 eV off for electrons, against 0.64, and 0.87 for holes, against 0.92. Without silica, both were about twice as far off as predicting no change. Against internal photoemission, the conduction edges of insulators other than silica lay 0.5 eV too low on silicon, on average, and 0.5 eV too high on germanium. Barriers for holes were 0.7 eV too high on average, and Al₂O₃'s and HfO₂'s on silicon 0.9 to 2.3 eV too high. Nine of the alloy channels weren't compared, SiGe among them. The channel's gap, which the barrier for electrons subtracts, is unchecked, as are the density, the permittivity and the bonds.", "properties": {}}, "caveats": ["The potential feels no long-range field, and it sets where the ions near the interface end up, and so the interface's dipole. Melting eight pairs again in r²SCAN moved their mean barriers by up to 0.7 eV, and the standard errors leave that out.", "A stack has a gap if r²SCAN gives it over 0.3 eV at its one k-point. The others are averaged in, and the mean is unsound if they are the majority.", "By our own rule, a cell is partly crystallised if its cations' strongest Bragg peak is over half a perfect crystal's. Glassy ones have 0.15 to 0.4 of it, and some lie between.", "The hybrid's gaps of these glasses can miss those of real films by about 2 eV either way. Silica's is 9.9 eV against a measured 8.9 (Afanas'ev and Stesmans, 2000)."], "against_photoemission": "This very pair wasn't compared. In the check's Sc₂O₃ on Si, the insulator's conduction edge over the channel's valence edge is 0.33 eV below one group's measured value, and the barrier for holes is 0.51 eV above what follows from that group's gap of the insulator. This design may miss by another amount.", "this_stack": {"electron_barrier_ev": 1.596, "hole_barrier_ev": 3.246, "r2scan_gap_at_one_k_point_ev": 0.657}, "mean_of_all_stacks": {"electron_barrier_ev": 1.549, "hole_barrier_ev": 3.294, "percent_with_a_gap": 100.0}, "partly_crystallised": false, "strongest_bragg_peak_of_the_cations": 0.291, "mean_atom_of_the_channel_faces": {"bonds_to_insulator_anions": 1.938, "bonds_to_insulator_cations": 0.062, "bonds_along_the_face": 0.0, "share_with_under_four_bonds": 0.062}, "largest_force_left_ev_angstrom": 0.146, "quench_ps": 14.1, "structure_from_learned_potential": {"lattice_angstrom": [[10.88, 0.0, 0.0], [0.0, 10.88, 0.0], [0.0, 0.0, 31.595]], "sites_fractional": [["Si", 0.029, 0.0199, 0.431], ["Si", 0.2388, 0.2287, 0.4371], ["Si", 0.0293, 0.5262, 0.4311], ["Si", 0.2453, 0.733, 0.425], ["Si", 0.527, 0.0317, 0.4362], ["Si", 0.7297, 0.2264, 0.4155], ["Si", 0.5182, 0.5284, 0.4307], ["Si", 0.7339, 0.7303, 0.4362], ["Si", 0.1349, 0.3757, 0.3915], ["Si", 0.3799, 0.1274, 0.3911], ["Si", 0.1286, 0.8764, 0.3866], ["Si", 0.3811, 0.6232, 0.3832], ["Si", 0.6238, 0.3865, 0.3863], ["Si", 0.8888, 0.1218, 0.3854], ["Si", 0.6274, 0.8777, 0.3933], ["Si", 0.8784, 0.6304, 0.3903], ["Si", 0.0068, 0.2576, 0.345], ["Si", 0.256, 0.0028, 0.3453], ["Si", 0.9995, 0.7528, 0.3447], ["Si", 0.2517, 0.4967, 0.3441], ["Si", 0.4992, 0.2514, 0.3452], ["Si", 0.7494, 0.9977, 0.3458], ["Si", 0.5051, 0.7578, 0.345], ["Si", 0.7573, 0.5049, 0.3448], ["Si", 0.125, 0.125, 0.3013], ["Si", 0.375, 0.375, 0.3013], ["Si", 0.125, 0.625, 0.3013], ["Si", 0.375, 0.875, 0.3013], ["Si", 0.625, 0.125, 0.3013], ["Si", 0.875, 0.375, 0.3013], ["Si", 0.625, 0.625, 0.3013], ["Si", 0.875, 0.875, 0.3013], ["Si", 0.0, 0.0, 0.2583], ["Si", 0.25, 0.25, 0.2583], ["Si", 0.0, 0.5, 0.2583], ["Si", 0.25, 0.75, 0.2583], ["Si", 0.5, 0.0, 0.2583], ["Si", 0.75, 0.25, 0.2583], ["Si", 0.5, 0.5, 0.2583], ["Si", 0.75, 0.75, 0.2583], ["Si", 0.125, 0.375, 0.2152], ["Si", 0.375, 0.125, 0.2152], ["Si", 0.125, 0.875, 0.2152], ["Si", 0.375, 0.625, 0.2152], ["Si", 0.625, 0.375, 0.2152], ["Si", 0.875, 0.125, 0.2152], ["Si", 0.625, 0.875, 0.2152], ["Si", 0.875, 0.625, 0.2152], ["Si", 0.0, 0.25, 0.1722], ["Si", 0.25, 0.0, 0.1722], ["Si", 0.0, 0.75, 0.1722], ["Si", 0.25, 0.5, 0.1722], ["Si", 0.5, 0.25, 0.1722], ["Si", 0.75, 0.0, 0.1722], ["Si", 0.5, 0.75, 0.1722], ["Si", 0.75, 0.5, 0.1722], ["Si", 0.125, 0.125, 0.1291], ["Si", 0.375, 0.375, 0.1291], ["Si", 0.125, 0.625, 0.1291], ["Si", 0.375, 0.875, 0.1291], ["Si", 0.625, 0.125, 0.1291], ["Si", 0.875, 0.375, 0.1291], ["Si", 0.625, 0.625, 0.1291], ["Si", 0.875, 0.875, 0.1291], ["Si", 0.0007, 0.0004, 0.0871], ["Si", 0.2433, 0.2493, 0.0843], ["Si", 0.9981, 0.4986, 0.084], ["Si", 0.2498, 0.7518, 0.0847], ["Si", 0.4948, 0.0001, 0.0828], ["Si", 0.7489, 0.2513, 0.0849], ["Si", 0.5032, 0.4984, 0.0866], ["Si", 0.744, 0.7546, 0.0856], ["Si", 0.1158, 0.3692, 0.038], ["Si", 0.3588, 0.1191, 0.0394], ["Si", 0.123, 0.8797, 0.0424], ["Si", 0.3795, 0.6239, 0.044], ["Si", 0.6266, 0.3778, 0.0409], ["Si", 0.8694, 0.1159, 0.0441], ["Si", 0.6195, 0.8746, 0.0383], ["Si", 0.8656, 0.6247, 0.0438], ["Si", 0.9945, 0.2183, 0.9963], ["Si", 0.2084, 0.016, 0.9899], ["Si", 0.9768, 0.7685, 0.0049], ["Si", 0.2798, 0.4749, 0.0033], ["Si", 0.4793, 0.2626, 0.0035], ["Si", 0.772, 0.9757, 0.9965], ["Si", 0.5137, 0.7257, 0.9961], ["Si", 0.7282, 0.5265, 0.9957], ["O", 0.0265, 0.9278, 0.7814], ["O", 0.5838, 0.1327, 0.6156], ["O", 0.8293, 0.2961, 0.8694], ["O", 0.4428, 0.7724, 0.9542], ["Sc", 0.9088, 0.5132, 0.7686], ["Sc", 0.2065, 0.3818, 0.9113], ["Sc", 0.3315, 0.8017, 0.6799], ["Sc", 0.2492, 0.2848, 0.6383], ["O", 0.0623, 0.5152, 0.736], ["O", 0.307, 0.1874, 0.5893], ["O", 0.3945, 0.6507, 0.6487], ["Sc", 0.9123, 0.0218, 0.7356], ["Sc", 0.6024, 0.0799, 0.5497], ["O", 0.9309, 0.3149, 0.7635], ["O", 0.9294, 0.3811, 0.6716], ["O", 0.1445, 0.6293, 0.4452], ["Sc", 0.4047, 0.0422, 0.6242], ["Sc", 0.9564, 0.8739, 0.8363], ["O", 0.7658, 0.996, 0.545], ["O", 0.1869, 0.6944, 0.7033], ["O", 0.8744, 0.8673, 0.9885], ["O", 0.2726, 0.4463, 0.8585], ["O", 0.237, 0.4874, 0.5412], ["O", 0.2556, 0.3484, 0.7515], ["O", 0.3024, 0.9142, 0.8123], ["Sc", 0.7542, 0.258, 0.7443], ["O", 0.6573, 0.5369, 0.8592], ["O", 0.5225, 0.3625, 0.8973], ["O", 0.8869, 0.6946, 0.7376], ["O", 0.9089, 0.6429, 0.6505], ["Al", 0.7085, 0.0121, 0.8157], ["O", 0.2917, 0.2536, 0.4849], ["O", 0.1918, 0.4358, 0.673], ["O", 0.2127, 0.7147, 0.8897], ["O", 0.1642, 0.1701, 0.8267], ["O", 0.4567, 0.2127, 0.8422], ["O", 0.783, 0.9372, 0.6331], ["O", 0.1299, 0.126, 0.4422], ["O", 0.6247, 0.6394, 0.7812], ["Sc", 0.3759, 0.8639, 0.5162], ["O", 0.5757, 0.1641, 0.7159], ["O", 0.4609, 0.4525, 0.809], ["Sc", 0.5192, 0.5306, 0.6667], ["O", 0.0102, 0.7074, 0.8166], ["O", 0.0591, 0.5214, 0.9038], ["O", 0.4541, 0.9851, 0.5645], ["O", 0.7731, 0.8658, 0.8323], ["Sc", 0.6542, 0.7023, 0.8399], ["O", 0.4826, 0.0101, 0.4848], ["O", 0.0795, 0.1252, 0.7337], ["O", 0.9113, 0.2518, 0.9546], ["O", 0.0036, 0.902, 0.6942], ["O", 0.234, 0.9677, 0.5308], ["Sc", 0.1934, 0.0416, 0.7764], ["O", 0.3124, 0.7399, 0.5541], ["O", 0.0438, 0.7466, 0.529], ["O", 0.5691, 0.9635, 0.7904], ["Sc", 0.3318, 0.1201, 0.532], ["O", 0.993, 0.4882, 0.4786], ["O", 0.0611, 0.28, 0.8915], ["O", 0.2652, 0.9447, 0.7232], ["O", 0.6807, 0.1087, 0.8607], ["O", 0.0068, 0.4554, 0.8228], ["Sc", 0.1465, 0.8374, 0.575], ["O", 0.7861, 0.7753, 0.4804], ["Sc", 0.1319, 0.5866, 0.8412], ["O", 0.0459, 0.7169, 0.9638], ["Sc", 0.2557, 0.5284, 0.734], ["Sc", 0.1539, 0.0303, 0.6794], ["Al", 0.8571, 0.0187, 0.5913], ["O", 0.0829, 0.2011, 0.656], ["Al", 0.9201, 0.2296, 0.6507], ["O", 0.9733, 0.0268, 0.8773], ["O", 0.9654, 0.9687, 0.472], ["O", 0.661, 0.6581, 0.6828], ["Sc", 0.3925, 0.3951, 0.5224], ["Sc", 0.3505, 0.8433, 0.9077], ["O", 0.2523, 0.9218, 0.6352], ["Sc", 0.0532, 0.7541, 0.7501], ["Sc", 0.3816, 0.7564, 0.7964], ["O", 0.3261, 0.7926, 0.4615], ["O", 0.2408, 0.5291, 0.956], ["O", 0.1497, 0.6618, 0.6098], ["Sc", 0.8541, 0.8081, 0.6722], ["O", 0.9874, 0.933, 0.5774], ["O", 0.2458, 0.6366, 0.788], ["O", 0.4553, 0.4717, 0.4715], ["Sc", 0.6418, 0.3083, 0.8513], ["Sc", 0.7919, 0.5124, 0.6724], ["O", 0.2324, 0.9621, 0.942], ["O", 0.4958, 0.9513, 0.6721], ["Sc", 0.5445, 0.3224, 0.6041], ["Al", 0.5874, 0.4763, 0.7699], ["Sc", 0.9023, 0.8706, 0.5179], ["O", 0.8004, 0.4856, 0.9537], ["O", 0.4743, 0.4687, 0.7263], ["Sc", 0.469, 0.5146, 0.8677], ["O", 0.6393, 0.1364, 0.4421], ["Sc", 0.1429, 0.114, 0.8937], ["Sc", 0.6712, 0.0474, 0.6683], ["O", 0.3775, 0.3688, 0.9874], ["O", 0.6596, 0.4346, 0.6377], ["Sc", 0.9885, 0.2781, 0.8268], ["O", 0.3171, 0.1515, 0.6768], ["O", 0.8322, 0.152, 0.6929], ["O", 0.6516, 0.3312, 0.7899], ["O", 0.4718, 0.7189, 0.8528], ["Sc", 0.0727, 0.3219, 0.7172], ["O", 0.863, 0.1732, 0.6047], ["O", 0.2824, 0.2169, 0.9148], ["O", 0.1015, 0.1219, 0.9767], ["Sc", 0.4219, 0.2726, 0.7145], ["Sc", 0.6435, 0.7606, 0.7327], ["Sc", 0.3253, 0.3083, 0.8119], ["O", 0.7448, 0.9115, 0.7156], ["Sc", 0.9106, 0.4031, 0.9144], ["Sc", 0.1112, 0.5896, 0.5125], ["O", 0.4295, 0.3509, 0.6543], ["Sc", 0.4564, 0.9998, 0.7331], ["O", 0.5364, 0.1869, 0.9649], ["O", 0.4548, 0.7936, 0.7371], ["Sc", 0.3174, 0.597, 0.5899], ["Sc", 0.4589, 0.1819, 0.909], ["Sc", 0.0823, 0.5881, 0.6605], ["O", 0.8046, 0.0981, 0.7818], ["O", 0.5076, 0.2412, 0.5404], ["Al", 0.139, 0.6374, 0.9315], ["O", 0.6249, 0.6272, 0.4432], ["O", 0.4286, 0.9991, 0.8883], ["O", 0.7507, 0.0321, 0.9502], ["O", 0.7434, 0.4571, 0.7337], ["O", 0.6184, 0.6239, 0.982], ["O", 0.3671, 0.1335, 0.7695], ["Sc", 0.8266, 0.1203, 0.904], ["O", 0.4552, 0.467, 0.5776], ["Sc", 0.4387, 0.0382, 0.8274]]}, "structure_after_r2scan": {"lattice_angstrom": [[10.88, 0.0, 0.0], [0.0, 10.88, 0.0], [0.0, 0.0, 31.595]], "sites_fractional": [["Si", 0.0283, 0.0187, 0.4323], ["Si", 0.2382, 0.226, 0.4372], ["Si", 0.0281, 0.5233, 0.4302], ["Si", 0.2442, 0.7301, 0.4249], ["Si", 0.5239, 0.0277, 0.4361], ["Si", 0.7246, 0.2193, 0.4145], ["Si", 0.5194, 0.5262, 0.431], ["Si", 0.7348, 0.7267, 0.4357], ["Si", 0.1351, 0.3735, 0.3918], ["Si", 0.3781, 0.1255, 0.3913], ["Si", 0.1277, 0.8757, 0.3879], ["Si", 0.3812, 0.6213, 0.3839], ["Si", 0.6234, 0.3847, 0.3865], ["Si", 0.8895, 0.1198, 0.386], ["Si", 0.6267, 0.8747, 0.3938], ["Si", 0.8781, 0.6286, 0.3899], ["Si", 0.0062, 0.2563, 0.345], ["Si", 0.254, 0.0012, 0.3454], ["Si", 0.9999, 0.7527, 0.3449], ["Si", 0.2517, 0.4961, 0.3441], ["Si", 0.4981, 0.2493, 0.3452], ["Si", 0.7475, 0.9965, 0.3459], ["Si", 0.5044, 0.756, 0.345], ["Si", 0.7567, 0.5036, 0.3445], ["Si", 0.125, 0.125, 0.3013], ["Si", 0.375, 0.375, 0.3013], ["Si", 0.125, 0.625, 0.3013], ["Si", 0.375, 0.875, 0.3013], ["Si", 0.625, 0.125, 0.3013], ["Si", 0.875, 0.375, 0.3013], ["Si", 0.625, 0.625, 0.3013], ["Si", 0.875, 0.875, 0.3013], ["Si", 0.0, 0.0, 0.2583], ["Si", 0.25, 0.25, 0.2583], ["Si", 0.0, 0.5, 0.2583], ["Si", 0.25, 0.75, 0.2583], ["Si", 0.5, 0.0, 0.2583], ["Si", 0.75, 0.25, 0.2583], ["Si", 0.5, 0.5, 0.2583], ["Si", 0.75, 0.75, 0.2583], ["Si", 0.125, 0.375, 0.2152], ["Si", 0.375, 0.125, 0.2152], ["Si", 0.125, 0.875, 0.2152], ["Si", 0.375, 0.625, 0.2152], ["Si", 0.625, 0.375, 0.2152], ["Si", 0.875, 0.125, 0.2152], ["Si", 0.625, 0.875, 0.2152], ["Si", 0.875, 0.625, 0.2152], ["Si", 0.0, 0.25, 0.1722], ["Si", 0.25, 0.0, 0.1722], ["Si", 0.0, 0.75, 0.1722], ["Si", 0.25, 0.5, 0.1722], ["Si", 0.5, 0.25, 0.1722], ["Si", 0.75, 0.0, 0.1722], ["Si", 0.5, 0.75, 0.1722], ["Si", 0.75, 0.5, 0.1722], ["Si", 0.125, 0.125, 0.1291], ["Si", 0.375, 0.375, 0.1291], ["Si", 0.125, 0.625, 0.1291], ["Si", 0.375, 0.875, 0.1291], ["Si", 0.625, 0.125, 0.1291], ["Si", 0.875, 0.375, 0.1291], ["Si", 0.625, 0.625, 0.1291], ["Si", 0.875, 0.875, 0.1291], ["Si", 0.9998, 0.0011, 0.0873], ["Si", 0.2432, 0.2491, 0.0844], ["Si", 0.9979, 0.4994, 0.0844], ["Si", 0.2494, 0.7526, 0.0854], ["Si", 0.4944, 0.0006, 0.0833], ["Si", 0.7483, 0.252, 0.0854], ["Si", 0.5028, 0.4988, 0.0868], ["Si", 0.7443, 0.7546, 0.0859], ["Si", 0.1149, 0.3703, 0.0381], ["Si", 0.3601, 0.12, 0.0396], ["Si", 0.1231, 0.8804, 0.043], ["Si", 0.3781, 0.6252, 0.0447], ["Si", 0.6268, 0.3784, 0.0413], ["Si", 0.8679, 0.1171, 0.0445], ["Si", 0.6188, 0.8751, 0.039], ["Si", 0.8667, 0.6254, 0.044], ["Si", 0.9944, 0.2183, 0.9971], ["Si", 0.208, 0.0178, 0.9918], ["Si", 0.9769, 0.7706, 0.0055], ["Si", 0.2798, 0.476, 0.0044], ["Si", 0.4794, 0.2648, 0.0042], ["Si", 0.7716, 0.9756, 0.9978], ["Si", 0.5139, 0.7256, 0.9978], ["Si", 0.7279, 0.5276, 0.9972], ["O", 0.0252, 0.9309, 0.7836], ["O", 0.5836, 0.1178, 0.6164], ["O", 0.829, 0.2983, 0.8701], ["O", 0.4435, 0.7746, 0.9558], ["Sc", 0.9129, 0.508, 0.766], ["Sc", 0.2082, 0.3859, 0.9126], ["Sc", 0.3279, 0.7903, 0.6803], ["Sc", 0.2514, 0.2712, 0.6388], ["O", 0.0675, 0.4966, 0.7343], ["O", 0.3131, 0.1751, 0.5903], ["O", 0.3923, 0.6419, 0.6492], ["Sc", 0.9106, 0.0154, 0.737], ["Sc", 0.6042, 0.0686, 0.5502], ["O", 0.9312, 0.3069, 0.765], ["O", 0.9288, 0.3685, 0.6718], ["O", 0.1421, 0.6262, 0.4446], ["Sc", 0.4054, 0.0287, 0.6244], ["Sc", 0.9516, 0.8802, 0.8385], ["O", 0.7646, 0.9797, 0.5471], ["O", 0.1855, 0.6845, 0.7029], ["O", 0.8731, 0.8673, 0.9887], ["O", 0.2721, 0.4476, 0.8585], ["O", 0.2394, 0.4833, 0.5399], ["O", 0.257, 0.3412, 0.7506], ["O", 0.2974, 0.9157, 0.8142], ["Sc", 0.7545, 0.2524, 0.7447], ["O", 0.6564, 0.5301, 0.8548], ["O", 0.5205, 0.3662, 0.8957], ["O", 0.9084, 0.687, 0.7393], ["O", 0.9081, 0.6313, 0.6521], ["Al", 0.7019, 0.009, 0.8159], ["O", 0.2946, 0.2491, 0.4854], ["O", 0.1944, 0.4253, 0.6709], ["O", 0.219, 0.7139, 0.8911], ["O", 0.1611, 0.1741, 0.8277], ["O", 0.4519, 0.215, 0.8421], ["O", 0.7862, 0.9241, 0.6359], ["O", 0.1287, 0.125, 0.4443], ["O", 0.6285, 0.6356, 0.7775], ["Sc", 0.3784, 0.855, 0.5167], ["O", 0.5739, 0.1532, 0.7162], ["O", 0.4543, 0.4569, 0.8061], ["Sc", 0.5168, 0.5173, 0.6634], ["O", 0.013, 0.7177, 0.8223], ["O", 0.0593, 0.5249, 0.9047], ["O", 0.456, 0.9746, 0.5649], ["O", 0.7686, 0.8649, 0.833], ["Sc", 0.6558, 0.6973, 0.8362], ["O", 0.4799, 0.0055, 0.4853], ["O", 0.0776, 0.1198, 0.7339], ["O", 0.9111, 0.2508, 0.955], ["O", 0.0057, 0.8948, 0.6968], ["O", 0.2366, 0.9597, 0.532], ["Sc", 0.1894, 0.0432, 0.7781], ["O", 0.318, 0.7353, 0.5568], ["O", 0.0473, 0.7412, 0.5286], ["O", 0.5622, 0.9599, 0.7906], ["Sc", 0.334, 0.1119, 0.5313], ["O", 0.9924, 0.4841, 0.478], ["O", 0.0616, 0.2866, 0.8925], ["O", 0.2568, 0.9342, 0.7259], ["O", 0.6765, 0.1097, 0.8602], ["O", 0.005, 0.4606, 0.8221], ["Sc", 0.1478, 0.8293, 0.5749], ["O", 0.7899, 0.7693, 0.48], ["Sc", 0.1285, 0.5901, 0.8431], ["O", 0.0483, 0.7219, 0.9643], ["Sc", 0.2543, 0.5215, 0.7339], ["Sc", 0.152, 0.0198, 0.6803], ["Al", 0.8564, 0.0033, 0.593], ["O", 0.0823, 0.1885, 0.6559], ["Al", 0.919, 0.2173, 0.6511], ["O", 0.9696, 0.0335, 0.8788], ["O", 0.9649, 0.9701, 0.4741], ["O", 0.6585, 0.6444, 0.6818], ["Sc", 0.3942, 0.3891, 0.5223], ["Sc", 0.3485, 0.8483, 0.9107], ["O", 0.2514, 0.9122, 0.6364], ["Sc", 0.0674, 0.7597, 0.7527], ["Sc", 0.3728, 0.7573, 0.7975], ["O", 0.323, 0.7836, 0.4632], ["O", 0.2408, 0.5316, 0.9571], ["O", 0.1482, 0.6538, 0.6101], ["Sc", 0.859, 0.7954, 0.6756], ["O", 0.9885, 0.9227, 0.5792], ["O", 0.2325, 0.6415, 0.7867], ["O", 0.4586, 0.4703, 0.4728], ["Sc", 0.643, 0.3137, 0.8508], ["Sc", 0.7898, 0.4993, 0.6707], ["O", 0.2336, 0.9643, 0.9438], ["O", 0.4964, 0.9376, 0.6737], ["Sc", 0.5426, 0.3068, 0.6037], ["Al", 0.5867, 0.4734, 0.7682], ["Sc", 0.9038, 0.8633, 0.5179], ["O", 0.8001, 0.487, 0.9548], ["O", 0.4778, 0.4605, 0.7241], ["Sc", 0.4649, 0.5168, 0.8655], ["O", 0.637, 0.1325, 0.4428], ["Sc", 0.1392, 0.1195, 0.8953], ["Sc", 0.6717, 0.0362, 0.6694], ["O", 0.3774, 0.3706, 0.988], ["O", 0.6592, 0.4187, 0.6366], ["Sc", 0.9878, 0.2827, 0.8284], ["O", 0.3186, 0.1375, 0.6784], ["O", 0.831, 0.1427, 0.6939], ["O", 0.6453, 0.3281, 0.7886], ["O", 0.4751, 0.7132, 0.8501], ["Sc", 0.0732, 0.3108, 0.7171], ["O", 0.8575, 0.1579, 0.6062], ["O", 0.2805, 0.2198, 0.9156], ["O", 0.1012, 0.1225, 0.9777], ["Sc", 0.4237, 0.2659, 0.7148], ["Sc", 0.6269, 0.7556, 0.7287], ["Sc", 0.3233, 0.3103, 0.8121], ["O", 0.745, 0.8975, 0.7172], ["Sc", 0.911, 0.404, 0.916], ["Sc", 0.1111, 0.5831, 0.5113], ["O", 0.4296, 0.3362, 0.6546], ["Sc", 0.4475, 0.9961, 0.7333], ["O", 0.5367, 0.1938, 0.9643], ["O", 0.4433, 0.7849, 0.7379], ["Sc", 0.3142, 0.5882, 0.5899], ["Sc", 0.4576, 0.1849, 0.9091], ["Sc", 0.0819, 0.5763, 0.6608], ["O", 0.7989, 0.0923, 0.7817], ["O", 0.5096, 0.2316, 0.541], ["Al", 0.1407, 0.6401, 0.9327], ["O", 0.6259, 0.6245, 0.4442], ["O", 0.4266, 0.0021, 0.889], ["O", 0.7467, 0.0316, 0.9512], ["O", 0.7479, 0.4502, 0.733], ["O", 0.6173, 0.6234, 0.9831], ["O", 0.3638, 0.1299, 0.7699], ["Sc", 0.8199, 0.1213, 0.9052], ["O", 0.4515, 0.4555, 0.5801], ["Sc", 0.4357, 0.0397, 0.8281]]}, "definitions": "The barrier for holes is the channel's valence edge less the insulator's, and that for electrons is the insulator's conduction edge less the channel's. By our own rule, the glass's valence edge passes over one filled level for every 20 anions, which in oxides usually puts it 0.2 to 0.7 eV under the highest, and with nitrogen can put it further. Its conduction edge passes over up to as many empty levels that are spread over fewer than ten atoms.", "run_times": ["r²SCAN and HSE06 on the channel's crystal in our DFT code (8 atoms): 26 s on 16 vCPUs (Intel Xeon).", "melt, quench and vibrations of the glass with PET-MAD, 6 runs (105 atoms): 1,690 to 1,758 s each on 4 vCPUs (AMD EPYC).", "r²SCAN relaxation of the glass in our DFT code, 6 runs (105 atoms): 90 to 302 s each on 16 vCPUs (AMD EPYC, Intel Xeon).", "levels of the glass in our DFT code, once with HSE06 and twice with dielectric-dependent PBE0, 6 runs (105 atoms): 228 to 776 s each on 16 vCPUs (AMD EPYC, Intel Xeon).", "melt and quench of the insulator on the channel with PET-MAD, 10 runs (224 atoms): 594 to 1,615 s each on 16 vCPUs (AMD EPYC, Intel Xeon).", "r²SCAN relaxation of the stack in our DFT code, 10 runs (224 atoms): 100 to 568 s each on 16 vCPUs (AMD EPYC, Intel Xeon)."]}